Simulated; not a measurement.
{"formula": "K2ReBr6", "space_group": "Fm-3m", "property": "dielectric response", "method": {"name": "r²SCAN+rVV10 finite displacements for the vibrations and the Born charges, by forces and Berry phases, and HSE06 perturbation theory for the electronic permittivity, at 0 K, in its magnetic order and averaged over that order's domains", "program": "dft", "known_error": "In our tests of this method on magnetic insulators in which HSE06 gave a value, most of them with a U, the electronic permittivity was typically 5% from the measured one (12 crystals, whose mean errors reached 10%), and the static one typically 7% (15, many measured at room temperature, whose mean errors reached 21%), but no tested crystal had a moment on a 4d or 5d metal."}, "notes": ["The indices and the reflectance, at normal incidence, hold well below the gap and above the vibrations, and the polarisability is by Clausius and Mossotti's relation.", "Tensors have x along a and y in the plane of a and b, and a Born tensor is that of the atom at its site's listed position, with a row for each direction of the field.", "The listed frequencies are harmonic, at Γ and transverse, with each degenerate set given once, and a negative one is imaginary. Stability away from Γ wasn't calculated.", "The values leave out spin–orbit coupling.", "The remaining notes are on the crystal's structure and ground state.", "Without a U, the gap in r²SCAN+rVV10 of a compound with moments on an open d shell can be several times too narrow.", "The magnetic orders were compared without spin–orbit coupling, which is strong on Re, and can change which is lowest.", "r²SCAN+rVV10 can choose the wrong magnetic order, or give one to a crystal that really has none."], "caution": "Some of these results are doubtful; see the notes after them.", "structure": {"cell": {"a": 10.303}, "sites": [["K", "8c", 0.25, 0.25, 0.25], ["Re", "4a", 0, 0, 0], ["Br", "24e", 0.2439, 0, 0]], "relaxed_in": "r²SCAN+rVV10", "starting_structure": "a measured one from the Crystallography Open Database"}, "values": {"static_permittivity": null, "electronic_permittivity": 3.59, "ionic_permittivity": null, "refractive_index": 1.9, "principal_refractive_indices": [1.895, 1.895, 1.895], "birefringence": 0.0, "reflectance_below_the_gap": 0.096, "electronic_polarisability_Å3_per_formula_unit": 30.2, "static_permittivity_tensor": null, "electronic_permittivity_tensor": [[3.59, 0, 0], [0, 3.59, 0], [0, 0, 3.59]], "born_charges_e": [{"site": "K", "mean": 1.26}, {"site": "Re", "mean": 3.4}, {"site": "Br", "mean": -0.99, "tensor": [[-1.88, 0, 0], [0, -0.54, 0], [0, 0, -0.54]]}], "infrared_active_frequencies_cm-1": [59, 117, 220], "permittivity_that_each_adds": null, "other_optical_frequencies_cm-1": [-27, 62, 76, 111, 179, 222], "highest_polar_longitudinal_frequency_cm-1": 238}, "ground_state": {"method": "r²SCAN+rVV10", "program": "dft", "energy_above_hull_meV_per_atom": 0, "magnetic_order": "antiferromagnetic"}, "notes_on_the_results": {"notes": ["Those differ slightly, which adds to the error of any difference between the runs, and can by itself fail a check.", "Perturbation theory here doesn't take r²SCAN with spin, so the electronic permittivity is HSE06's, on the same structure. The field's k-mesh was a little too coarse. So HSE06's response is corrected by half of the change that PBEsol+U shows from that mesh to a converged one, since HSE06's electronic permittivity changed by about that share in our tests. Uncorrected, the mean electronic permittivity is 3.52.", "The static permittivity is too unsure to count as a result. A vibration at Γ is imaginary, at 27i cm⁻¹, so in r²SCAN+rVV10 the crystal would distort, unless zero-point motion or heat holds it. The ions' response holds only at a minimum. Moving the atoms along the vibration at 27i cm⁻¹ would lower the space group to I4/m, R-3 or C2/m, or further, depending on how its components are combined. As calculated, the static permittivity would be 8.73.", "The lowest optical vibration's kinetic energy is 100% Br, and the highest one's 100% Br.", "The structure's symmetry forbids piezoelectricity.", "For comparison, the crystal was relaxed again and calculated wholly in PBEsol, with a U of 2.5 eV on Re, without dispersion forces. Its volume there is 0.8% larger. Its gap on the k-mesh is then 1.87 eV. That gives a mean electronic permittivity of 3.93 and no firm static one, with the lowest vibration at 26i cm⁻¹. That relaxation, and any run in PBEsol with phonons or Berry phases, count in this record's times, but not in its values."]}, "run_times": {"this_property": ["r²SCAN+rVV10 finite-difference Γ-point phonons with their ground state (18 atoms, 36 k-points, spin-polarised): 2.0 min on 16 vCPUs (Intel Xeon).", "r²SCAN+rVV10 single point with Berry-phase polarisation, 11 runs (18 atoms, 48 k-points, spin-polarised): 6 to 23 s each on 16 vCPUs (Intel Xeon), summing to 2.8 min.", "HSE06 single point (18 atoms, 8 k-points, spin-polarised): 13 s on 16 vCPUs (AMD EPYC).", "HSE06 DFPT permittivity and Born charges with their ground state (18 atoms, 8 k-points, spin-polarised): 5.8 min on 32 vCPUs (AMD EPYC).", "PBEsol+U single point, 3 runs (18 atoms, spin-polarised): from 13 s (36 k-points) to 32 s (72 k-points) on 4 vCPUs, summing to 67 s.", "PBEsol+U single point with band energies, 4 runs (18 atoms, 72 k-points, spin-polarised): from 12 s (bands at 29 k-points) to 15 s (bands at 22 k-points) on 16 vCPUs, summing to 55 s.", "PBEsol+U DFPT permittivity and Born charges with their ground state (18 atoms, 8 k-points, spin-polarised): 27 s on 16 vCPUs (AMD EPYC).", "PBEsol+U DFPT permittivity and Born charges with their ground state (18 atoms, 36 k-points, further k-points of its own for the field's response, spin-polarised): 42 s on 16 vCPUs (AMD EPYC).", "PBEsol+U relaxation (18 atoms, 36 k-points, spin-polarised, 5 steps): 18 s on 16 vCPUs (AMD EPYC).", "PBEsol+U DFPT Γ-point phonons, permittivity and Born charges with their ground state (18 atoms, 36 k-points, further k-points of its own for the field's response, spin-polarised): 93 s on 16 vCPUs (Intel Xeon).", "Together these used 5.6 vCPU-hours."]}}